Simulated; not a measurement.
{"formula": "Ni2W(CN)8", "space_group": "I4/mcm", "property": "Bader charges", "method": {"name": "r²SCAN, with Bader's analysis of the density", "program": "our DFT code", "known_error": "In our tests on over 100 crystals, our DFT code's and VASP's mean charges of an element differed by 0.01 e in the median, and by about 0.3 e at most, in perchlorates, where our DFT code's match a calculation with all the electrons."}, "notes": ["A Bader charge is not an oxidation state: in a salt it's usually smaller, and in an alloy it also counts how the atoms share the space.", "Our own script averages the atoms' charges, and gives any maximum of the density on a bond between two like atoms of a non-metal or metalloid to those atoms.", "The values leave out spin–orbit coupling.", "The remaining notes are on the crystal's structure and ground state.", "The gap in r²SCAN is typically 20 to 30% too narrow, by our tests."], "values": {"mean_charges_e": {"Ni": 1.16, "W": 2.11, "C": 0.84, "N": -1.39}, "mean_basin_volumes_Å3": {"Ni": 13.2, "W": 10.7, "C": 10.1, "N": 18.8}}, "structure": {"cell": {"a": 10.865, "c": 12.64}, "sites": [["Ni", "8h", 0.1852, 0.6852, 0], ["W", "4a", 0, 0, 0.25], ["C", "32m", 0.0658, 0.1492, 0.3452], ["N", "32m", 0.1061, 0.2252, 0.3992]], "relaxed_in": "r²SCAN", "starting_structure": "a measured one from the Crystallography Open Database"}, "ground_state": {"method": "r²SCAN", "program": "our DFT code", "energy_above_hull_meV_per_atom": 420, "magnetic_order": "none"}, "notes_on_the_results": {"notes": ["The basins leave out 28% of the cell, where the density is under 0.001 electrons per bohr³."]}, "run_times": {"this_property": ["Our DFT code, r²SCAN single point with Bader charges (38 atoms, 75 k-points): 22 s on 16 vCPUs (AMD EPYC)."]}}